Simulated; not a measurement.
{"formula": "Ni5SiB", "space_group": "P4/mmm", "property": "magnetic ground state among collinear orders", "method": {"name": "r²SCAN", "program": "dft", "known_error": "On metals of V to Ni other than oxides and halides in our tests, it told rightly whether a magnet has a net moment or is an antiferromagnet in 82 of 96, made strong magnets' net moments 14% too large on average, and gave moments to 13 of 22 that have no magnetic order. Its competing phases and elements may have used any of our builds. Put on one zero, their energies agreed within 0.13 meV per atom in nine of ten, but about one magnetic run in fifty ended in another state."}, "notes": ["The moments are spins alone, and a site's is that within a sphere whose radius is about 0.4 of its atom's shortest bond.", "A label such as Ni1 counts that element's sites, in the structure's order."], "caution": "Some of these results are doubtful; see the notes after them.", "values": {"magnetic_order": "ferromagnetic", "kind_of_order_is_decided_in_this_method": false, "net_moment_μB_per_formula_unit": 0.41, "magnetisation_T": 0.069, "site_moments_μB": {"Ni1": 0.08, "Ni2": 0.1}, "spin_polarisation_at_fermi_level_percent": -40, "list_of_orders": [{"order": "parallel spins", "energy_meV_per_magnetic_atom": 0}, {"order": "no moments", "energy_meV_per_magnetic_atom": 0.7}]}, "structure": {"cell": {"a": 3.43, "c": 5.902}, "sites": [["Ni", "1a", 0, 0, 0], ["Ni", "4i", 0, 0.5, 0.2968], ["Si", "1c", 0.5, 0.5, 0], ["B", "1b", 0, 0, 0.5]], "relaxed_in": "r²SCAN", "starting_structure": "a calculated one from the Alexandria database"}, "ground_state": {"method": "r²SCAN", "program": "dft", "energy_above_hull_meV_per_atom": 30}, "notes_on_the_results": {"notes": ["By their coarse meshes of k-points, the list's energies can be several meV off.", "The polarisation is averaged over about 0.1 eV, and is negative since it favours the minority spin.", "The magnetic order is undecided, since the lowest states are too close to rank with confidence. One of them has no moments, and the values are for another. DFT often gives a metal weak moments that the real one lacks, so this one's may not be real.", "This is the lowest state found from seven collinear starts. The list's distances and energies, per Ni, are from rougher runs with fewer k-points, on the structure relaxed from parallel spins. With the two compared states relaxed and with the full k-points, the best other state lies 0.5 meV per Ni higher."]}}